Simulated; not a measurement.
{"formula": "RbAg2ReBr8", "space_group": "P-1", "property": "band gap", "method": {"name": "HSE06, without phonons or spin–orbit coupling", "program": "dft", "known_error": "In our one test on a magnet of a 4d or 5d metal HSE06's gap was about 2 eV wider than the measured one, and in 44 magnetic insulators of 3d metals it missed by 0.7 eV on average."}, "notes": ["Whether the gap is direct is judged in the zone of the magnetic cell, which is twice as large as the crystal's primitive cell and folds its bands.", "HSE06 with spin–orbit coupling isn't set up here for magnets.", "Spin–orbit coupling, which is left out, may change this gap.", "The remaining notes are on the crystal's structure and ground state.", "Without a U, r²SCAN+rVV10 can turn an insulating oxide or halide with moments into a metal.", "The magnetic orders were compared without spin–orbit coupling, which is strong on Re, and can change which is lowest.", "r²SCAN+rVV10 can give a metal moments that are too large, or that the real one lacks, and can choose the wrong order."], "caution": "The crystal's structure or ground state is in some doubt; see the notes after the results.", "values": {"band_gap_eV": 0.37, "gap_type": "indirect", "least_direct_gap_eV": 0.4, "band_gap_with_spin_orbit_eV": null}, "structure": {"cell": {"a": 6.733, "b": 6.541, "c": 8.204, "alpha": 76.22, "beta": 85.75, "gamma": 85.95}, "sites": [["Rb", "1a", 0, 0, 0], ["Ag", "2i", 0.4792, 0.4955, 0.7652], ["Re", "1g", 0, 0.5, 0.5], ["Br", "2i", 0.0263, 0.5529, 0.7898], ["Br", "2i", 0.1767, 0.83, 0.3842], ["Br", "2i", 0.3283, 0.2867, 0.529], ["Br", "2i", 0.4915, 0.215, 0.0589]], "relaxed_in": "r²SCAN+rVV10", "starting_structure": "a calculated one from the Alexandria database"}, "ground_state": {"method": "r²SCAN+rVV10", "program": "dft", "energy_above_hull_meV_per_atom": 49, "band_gap_eV": 0.0, "band_gap_with_spin_orbit_eV": 0.0, "magnetic_order": "antiferromagnetic"}, "notes_on_the_results": {"notes": ["The remaining notes are on the crystal's structure and ground state.", "The crystal's relaxation moved far from the starting structure.", "The ground state's Fermi level lies about 0.3 eV below a gap of about 1.1 eV, with 2 holes between them for every 24 atoms."]}, "run_times": {"this_property": ["HSE06 single point with band energies, 3 runs (24 atoms, 18 k-points, bands at 7 k-points, spin-polarised): 57 to 71 s each on 32 vCPUs (Intel Xeon), summing to 3.3 min.", "PBEsol+U single point, 6 runs (24 atoms, 6 k-points, spin-polarised): 11 to 16 s each on 4 vCPUs (Intel Xeon), summing to 79 s.", "PBEsol+U search for the lowest filling of the orbitals (24 atoms, 6 k-points, spin-polarised, light settings): 16 s on 4 vCPUs (Intel Xeon).", "Together these used 1.8 vCPU-hours."]}}